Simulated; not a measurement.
{"formula": "PdPtS2", "space_group": "Pmna", "property": "band gap", "method": {"name": "HSE06, without phonons or spin–orbit coupling, but for the values that name the coupling", "program": "dft", "known_error": "In our tests on nine compounds of Pd, Pt or Ir without moments, none an oxide, fluoride or chloride, HSE06 missed the measured gap by 0.3 eV on average, either way."}, "notes": ["The change that spin–orbit coupling makes to the gap is from HSE06 made self-consistent with it.", "The remaining notes are on the crystal's structure and ground state.", "The ground state's two gaps alone don't show whether spin–orbit coupling has inverted the bands."], "values": {"band_gap_eV": 1.26, "gap_type": "direct", "valence_top_at": "Γ", "conduction_bottom_at": "Γ", "least_direct_gap_eV": 1.26, "band_gap_with_spin_orbit_eV": 1.21, "least_direct_gap_with_spin_orbit_eV": 1.21}, "structure": {"cell": {"a": 6.145, "b": 4.956, "c": 4.927}, "sites": [["Pd", "2a", 0, 0, 0], ["Pt", "2c", 0.5, 0.5, 0], ["S", "4g", 0.25, 0.252, 0.25]], "relaxed_in": "r²SCAN", "starting_structure": "a calculated one, made by putting other elements into a structure from the Materials Project or the Crystallography Open Database and relaxing it with the learned potential PET-OMat"}, "ground_state": {"method": "r²SCAN", "program": "dft", "energy_above_hull_meV_per_atom": 2, "band_gap_eV": 0.24, "band_gap_with_spin_orbit_eV": 0.2, "magnetic_order": "none"}, "run_times": {"this_property": ["HSE06 single point with band energies (8 atoms, 108 k-points, bands at 4 k-points): 24 s on 16 vCPUs (AMD EPYC).", "HSE06+SOC single point (8 atoms, 108 k-points): 1.7 min on 16 vCPUs (AMD EPYC).", "Together these used 34 vCPU-minutes."]}}